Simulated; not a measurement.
{"formula": "ZrS2", "space_group": "P6_3mc", "property": "point defect", "of": {"defect": "Hf on Zr's site"}, "method": {"name": "r²SCAN+rVV10 supercell at one k-point, searched from several starting structures in PBEsol, corrected for its size, and set against HSE06's band edges", "program": "VASP 6.6.1, with our DFT code for the band edges and the permittivity, and pydefect 0.10.1 for the correction"}, "notes": ["Charges from +2 to −2 were calculated, in a supercell of 54 atoms whose images lie 11.0 Å apart. There, at one mean-value k-point, away from Γ, VASP relaxed 15 defect structures with PBEsol, and then, with r²SCAN+rVV10, the best at each charge that the defect held. A relaxation stops, often at its first step in the second functional, once it is predicted to gain under 4 meV more in the first or 8 meV in the second, and that gain is counted. One that runs out of steps may have up to 50 meV left. The size correction (after Kumagai and Oba) uses a static permittivity of 5 to 43 by axis.", "Where Hf has a partly filled d or f shell, its levels are less sure, since r²SCAN misplaces such a shell.", "An electron that might trap itself beside it wasn't sought. Only the nearest neighbours are listed, so longer bonds may be left out.", "The remaining notes are on the crystal's structure and ground state.", "The gap in r²SCAN+rVV10 is typically 20 to 30% too narrow, by our tests."], "caution": "Some of these results are doubtful; see the notes after them.", "structure": {"cell": {"a": 3.677, "c": 11.854}, "sites": [["Zr", "2b", "1/3", "2/3", 0], ["S", "2a", 0, 0, 0.1216], ["S", "2b", "1/3", "2/3", 0.3785]], "relaxed_in": "r²SCAN+rVV10", "starting_structure": "a calculated one from the Open Quantum Materials Database"}, "values": {"host_band_gap_eV": 1.78, "stable_charges": [0], "transition_levels": [], "formation_energy_with_fermi_level_at_valence_band_top_eV": {"0": 0.0}, "formation_energy_with_fermi_level_in_mid_gap_eV": 0.0, "growth_for_these_energies": {"favours_the_defect": "most", "chemical_potentials_from_elements_at_0_K_eV": {"Hf": -2.91, "Zr": -2.84}, "in_equilibrium_with": ["solid HfZr₂S₆ from Alexandria"]}}, "ground_state": {"method": "r²SCAN+rVV10", "program": "our DFT code", "energy_above_hull_meV_per_atom": 0, "magnetic_order": "none"}, "notes_on_the_results": {"notes": ["Aligned by the mean electrostatic potential, HSE06's valence-band top lies 0.31 eV below r²SCAN+rVV10's, and its conduction-band bottom 0.19 eV above r²SCAN+rVV10's, whose gap is 1.29 eV with the supercell's settings. Unless it is said below, a deep level stays put while those edges move, so its depth changes by that edge's shift.", "The defect is neutral at every Fermi level, with no level in the gap.", "At a charge of 0, it has 6 S at 2.54 Å, where Zr had 6 S at 2.57 Å.", "With the Fermi level at the valence-band top, the formation energy is 1.03 eV at a charge of +2. By these runs that charge is never stable, and in a larger cell the defect may not keep it."], "on_the_method": {"known_error": "This sort of defect wasn't checked systematically, but donors' levels deeper than 0.1 eV were 0.4 eV from measured ones on average, and anion vacancies' 0.6 eV; formation energies were 0.5 eV off for Schottky and Frenkel pairs, nearly all in halides, and a like calculation of neutral oxygen vacancies was 0.8 eV off."}}, "run_times": {"this_property": ["Our DFT code, r²SCAN single point, 2 runs (6 atoms): 6 s (72 k-points) and 8 s (400 k-points) on 4 vCPUs (AMD EPYC).", "Our DFT code, r²SCAN single point with band energies, 4 runs (6 atoms): from 6 s (72 k-points, bands at 24 k-points) to 9 s (72 k-points, bands at 64 k-points) on 4 vCPUs (AMD EPYC), summing to 30 s.", "Our DFT code, HSE06 single point with band energies (6 atoms, 192 k-points, bands at 1 k-point): 22 s on 16 vCPUs (AMD EPYC).", "Our DFT code, r²SCAN DFPT Γ-point phonons, permittivity and Born charges with their ground state (6 atoms, 192 k-points, 576-point k-mesh for the density and further k-points of its own for the field's response): 22 s on 16 vCPUs (AMD EPYC).", "pydefect, finite-size charge corrections, 15 runs: 2 to 4 s each on 4 vCPUs (AMD EPYC), summing to 40 s.", "Its runs, timed or not, include those on the perfect crystal, and any on an element, but not those behind its hull of competing phases."]}}